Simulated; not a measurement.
{"formula": "C10H21Cl2N3OPt", "space_group": "P-1", "property": "effective masses", "method": {"name": "r²SCAN+rVV10 without spin–orbit coupling or phonons, as the bare bands' conductivity masses, averaged over each edge's carriers at 300 K", "program": "The DFT code and BoltzTraP2 26.3.1"}, "notes": ["A carrier's mass is the harmonic mean over directions.", "The distance to the next band is the least at one k-point, among the states within 0.1 eV of the edge.", "A density-of-states mass gives the effective density of states at 300 K, and can lie under the conductivity mass where a band isn't parabolic.", "Spin–orbit coupling on its heavy atoms can change the masses markedly.", "Values are capped at 50 mₑ. A heavier mass is only rough, and the interpolation's noise can make it far too light.", "Coordinates of k are in the reciprocal axes of the conventional cell.", "The remaining notes are on the crystal's structure and ground state.", "In a crystal of molecules, the gap in r²SCAN+rVV10 was typically 35 to 45% narrower than by G₀W₀ in our tests.", "With spin–orbit coupling a gap in r²SCAN+rVV10 is usually too narrow, so it needn't be nearer the real one than the gap without."], "caution": "The crystal's structure or ground state is in some doubt; see the notes after the results.", "values": {"electron_mass_mₑ": 7.8, "electron_masses_by_direction_mₑ": {"at 14° from [110]": 3.4, "at 8° from [1−10]": 13, "normal to the ab plane": "over 50"}, "electron_density_of_states_mass_mₑ": 6.1, "effective_density_of_conduction_states_at_300_K_per_cm3": 3.8e+20, "conduction_bottom_at": "zone-boundary point k = (−0.5, 0.5, 0.5)", "distance_to_the_next_conduction_band_eV": 0.01, "hole_mass_mₑ": 33, "hole_masses_by_direction_mₑ": {"at 4° from c": 17, "at 8° from the normal to the ac plane": 46, "at 6° from the normal to the bc plane": "over 50"}, "hole_density_of_states_mass_mₑ": 14, "effective_density_of_valence_states_at_300_K_per_cm3": 1.3e+21, "valence_top_at": "zone-boundary point k = (−0.5, 0.5, 0.5)", "distance_to_the_next_valence_band_eV": 0.0}, "structure": {"cell": {"a": 6.174, "b": 6.822, "c": 16.41, "alpha": 84.43, "beta": 100.76, "gamma": 92.16}, "sites": [["N", "2i", 0.1984, 0.2064, 0.2366], ["N", "2i", 0.2577, 0.1681, 0.4092], ["N", "2i", 0.2049, 0.7528, 0.0081], ["H", "2i", -0.0265, 0.6094, 0.5985], ["H", "2i", 0.0327, 0.5763, 0.762], ["H", "2i", 0.0594, 0.1919, 0.9396], ["H", "2i", 0.1337, 0.1769, 0.1766], ["H", "2i", 0.2204, 0.1071, 0.4646], ["H", "2i", 0.1924, 0.5044, 0.1899], ["H", "2i", 0.2239, 0.6439, 0.323], ["H", "2i", 0.291, 0.4459, 0.4569], ["H", "2i", 0.2686, 0.8294, 0.1302], ["H", "2i", 0.2244, 0.5505, 0.9212], ["H", "2i", 0.2429, 0.8029, 0.8834], ["H", "2i", 0.2636, 0.7751, 0.6663], ["H", "2i", 0.4558, 0.6589, 0.1076], ["H", "2i", 0.4731, 0.9111, 0.0711], ["H", "2i", 0.4705, 0.0233, 0.2455], ["H", "2i", 0.5244, -0.0155, 0.4102], ["H", "2i", 0.4696, 0.6921, 0.953], ["H", "2i", 0.5007, 0.2634, 0.1968], ["H", "2i", 0.5953, 0.2004, 0.4632], ["H", "2i", 0.3924, 0.4691, 0.6145], ["H", "2i", 0.428, 0.4441, 0.7233], ["Pt", "2i", -0.068, 0.9821, 0.6809], ["C", "2i", 0.0123, 0.2321, -0.0027], ["C", "2i", 0.1455, 0.4149, 0.2432], ["C", "2i", 0.2021, 0.3807, 0.4014], ["C", "2i", 0.2682, 0.4898, 0.324], ["C", "2i", 0.2902, 0.6957, 0.9372], ["C", "2i", 0.3594, 0.7899, 0.0833], ["C", "2i", 0.4409, 0.1788, 0.2487], ["C", "2i", 0.4953, 0.1419, 0.4078], ["C", "2i", 0.5164, 0.4711, 0.3293], ["C", "2i", 0.5606, 0.2522, 0.3303], ["O", "2i", 0.1505, 0.2599, 0.0604], ["Cl", "2i", 0.0532, 0.1937, 0.5781], ["Cl", "2i", 0.1355, 0.144, 0.7891]], "relaxed_in": "r²SCAN+rVV10", "starting_structure": "a measured one from the Crystallography Open Database"}, "ground_state": {"method": "r²SCAN+rVV10", "program": "dft", "energy_above_hull_meV_per_atom": 143, "magnetic_order": "none"}, "notes_on_the_results": {"notes": ["Electrons, whose edge lies at the zone-boundary point k = (−0.5, 0.5, 0.5): 3.42 mₑ at 14° from [110], 12.6 at 8° from [1−10] and 76 normal to the ab plane, with a harmonic mean of 7.79. Their density-of-states mass, with all bands and valleys, is 6.10 mₑ. At the edge's own wavevector, the next band lies 0.09 eV higher. Among the states within 0.1 eV of the edge, that vertical distance falls to about 0.01 eV.", "Holes, whose edge lies at the zone-boundary point k = (−0.5, 0.5, 0.5): 17.0 mₑ at 4° from c, 46.4 at 8° from the normal to the ac plane and 99 at 6° from the normal to the bc plane, with a harmonic mean of 33.1. Their density-of-states mass, with all bands and valleys, is 13.8 mₑ. At the edge's own wavevector, the next band lies 0.04 eV lower. Among the states within 0.1 eV of the edge, that vertical distance falls to zero.", "The remaining notes are on the crystal's structure and ground state.", "The crystal's relaxation moved far from the starting structure.", "Its volume ends 7% smaller than in the measured structure from which it began. The calculation leaves out thermal and zero-point expansion."], "on_the_method": {"known_error": "We have no test on crystals of molecules or on bands as narrow as its electrons' and holes', whose masses depend strongly on the functional, and whose real carriers often hop as small polarons."}}, "run_times": {"this_property": ["r²SCAN+rVV10 single point with band energies, 4 runs (76 atoms, 16 k-points): from 19 s (bands at 42 k-points) to 1.9 min (bands at 320 k-points) on 16 vCPUs, summing to 3.8 min.", "BoltzTraP2, band interpolation and Boltzmann transport (76 atoms, 10 bands, 254 irreducible k-points): 3 s on 4 vCPUs (Intel Xeon).", "Together these used 62 vCPU-minutes."]}}